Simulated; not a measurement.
{"formula": "Cs2AgSb", "space_group": "Cmcm", "property": "spin–orbit splittings at the band edges", "method": {"name": "r²SCAN with spin–orbit coupling", "program": "dft", "known_error": "In our tests on 11 semiconductors with no atom heavier than tellurium, r²SCAN's split-off energies were typically 5% under the measured ones (in Carrier and Wei, arXiv:cond-mat/0403409), while its gaps are usually too narrow, and its spin splittings have had only one test against measurement (Sakano et al., arXiv:1205.3005)."}, "notes": ["The bands, and so the gap, were made self-consistent with spin–orbit coupling, with no atom moved.", "The crystal has an inversion, which with time reversal keeps every level twofold, so no band's spins are split.", "Coordinates of k are in the reciprocal axes of the conventional cell.", "The remaining notes are on the crystal's structure and ground state.", "The gap in r²SCAN+rVV10 is typically 20 to 30% too narrow, by our tests."], "values": {"r²SCAN_gap_without_the_coupling_eV": 1.4, "r²SCAN_gap_with_the_coupling_eV": 1.39, "valence_top_at": "Γ", "conduction_bottom_at": "zone-boundary point k = (0.5, 0.5, 0)", "valence_spin_splitting_meV": 0, "valence_spin_splitting_coefficient_α_eV_Å": 0, "conduction_spin_splitting_meV": 0, "conduction_spin_splitting_coefficient_α_eV_Å": 0}, "structure": {"cell": {"a": 11.53, "b": 8.424, "c": 6.721}, "sites": [["Cs", "8g", 0.169, 0.3454, 0.25], ["Ag", "4a", 0, 0, 0], ["Sb", "4c", 0, 0.7511, 0.25]], "relaxed_in": "r²SCAN+rVV10", "starting_structure": "a calculated one from the Open Quantum Materials Database"}, "ground_state": {"method": "r²SCAN+rVV10", "program": "dft", "energy_above_hull_meV_per_atom": 0, "magnetic_order": "none"}, "notes_on_the_results": {"notes": ["Without the coupling, neither edge is a threefold level that lies clear of the other bands, so no split-off energy is given."]}, "run_times": {"this_property": ["r²SCAN single point, 2 runs (8 atoms): 7 s (36 k-points) and 11 s (144 k-points) on 4 vCPUs.", "r²SCAN single point with band energies, 2 runs (8 atoms, 36 k-points): 14 s (bands at 21 k-points) and 18 s (bands at 59 k-points) on 4 vCPUs (Intel Xeon).", "r²SCAN+SOC single point with band energies (8 atoms, 36 k-points, with a search for the band edges over many further k-points): 11 s on 16 vCPUs (AMD EPYC).", "Together these used 6.3 vCPU-minutes."]}}